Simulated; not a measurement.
{"conductor": "NiAl (CsCl type)", "space_group": "Pm-3m (221)", "shape": "a free-standing (111) film with both faces ending in Al", "atoms_in_the_bare_cut's_repeat": "Al7Ni6", "cover_on_the_upper_face": "Cl", "nominal_thickness_nm_at_r²SCAN's_lattice": 1.07, "series": ["The (111) films of NiAl (CsCl type) with both faces ending in Al, with Cl on the upper face", "Covers on the 1.07 nm (111) film of NiAl (CsCl type) with both faces ending in Al"], "about": "The ballistic conductance counts the channels that are open along the current, with the atoms at rest. It's the most that this perfect periodic structure could pass, with ideal contacts, and isn't a resistivity: a real line conducts far less once it's longer than a mean free path, and roughness can scatter its surface's states most.", "method": "Plane-wave PAW DFT in VASP, in r²SCAN, PBEsol and RPBE, at 450 eV, with the datasets Al, Cl and Ni, about 13 Å of vacuum and no dipole correction. The structure is r²SCAN's, and in PBEsol and RPBE it's scaled evenly to that method's own bulk volume, without being relaxed again. The self-consistent run, which gives the work function, has a Gaussian smearing of 0.06 eV, and k-points that span 60 Å or more. In its fixed potential we took the bands and their slopes at 625 k-points in r²SCAN, on a mesh that is 3 times as fine near the Fermi level. Our own script then continued each level linearly across its cell of that mesh, found the chemical potential at 300 K, and averaged the number of open channels over the electrons' energies. The bulk's values are calculated likewise, along the same direction. The nominal thickness is that of a layer that holds the conductor's atoms at the bulk's mean volume for an atom. The adsorption energy is over the bare film and half of a molecule of Cl2, at 0 K and with no zero-point energy, so a negative one binds. 1 fΩ m² is 10⁻¹⁵ Ω m², and one quantum is 77.5 µS.", "structure_found_by": "It's a flat cut through the crystal. It keeps r²SCAN's bulk lattice along its plane, in the shortest repeat. PBEsol relaxed all its atoms, both as cut and from a shaken start with no symmetry. The shaken one ended no lower, to within 6 meV, so r²SCAN then relaxed the other. Longer repeats and other packings weren't searched, so it needn't be the lowest form, and a real film might reconstruct or break up. One Cl atom in each repeat was then set on the upper face at 6 places in turn, and the whole film was shaken and relaxed in PBEsol. Those ended up to 0.00 eV apart, and r²SCAN relaxed the lowest, in any symmetry that it nearly had and that cost it no energy. Other coverages, other orders and starts beneath the face weren't tried. The cover has one atom in each repeat of the bare film, or 7.1 per nm². It's perfectly ordered, so it changes the bands but scatters nothing. Its atoms lie 4.0 Å apart, in rows that are 3.5 Å apart and run at 60° to [10-1] and 30° to [1-21]. r²SCAN's relaxation has 0.1 eV of smearing, and k-points that span 40 Å or more. With those it also tried a start with parallel moments and one with mixed signs. No moment of 0.1 μB stayed that lowers the cell by 3 meV, so the final runs start with no spin.", "tests": "Our sums gave free electrons' exact conductance within 1% in one, two and three dimensions, but they can miscount at a node or a small gap, usually upwards, unless the mesh there is very fine. Several metals' bulk conductances are within about 1% of those that a second code, our DFT code, gave by another method, and CoSi's and CuAl2's within 3%. A finer mesh moved most tested bulks' by at most about 1%. In seven films, of Cu, Ru, Mo, NiAl, MoP, CoSi and NbAs, a cutoff of 600 eV, 5 Å more vacuum, denser k-points or a finer mesh for the bands moved r²SCAN's conductance by at most 1.1%, its excess energy by 0.4% and its work function by 0.03 eV (0.7%). ", "lab_check": "The conductance hasn't been checked against measurements. The work functions missed our check, on 24 clean faces of ten elements, in films of 1.5 nm or more, against Derry, Kern and Worth's recommended values (as arXiv:1902.07811 quotes them). On average r²SCAN's were 0.28 eV (5.9%) off, PBEsol's 0.20 eV (4.2%) and RPBE's 0.41 eV (8.7%), mostly too low, where our mark was 5%. Their changes between faces were 38 to 43% off, against a mark of 35%, though about 89% had the right sign.", "results": {"r²SCAN": {"ballistic_conductance_along": {"[10-1]": {"in_quanta_of_2e2_over_h_per_nm_of_width": 9.14, "per_area_of_the_cross_section_per_fOhm_m2": 0.66, "the_bulk's_per_fOhm_m2": 1.03, "over_the_bulk's": 0.642, "over_the_bare_film's": 0.93, "quanta_with_the_chemical_potential_shifted_by_eV": {"-0.2": 10.5, "-0.1": 8.43, "+0.1": 10.3, "+0.2": 9.57}, "conductivity_over_the_bulk's_if_all_states_had_one_lifetime": 0.511}, "[1-21]": {"in_quanta_of_2e2_over_h_per_nm_of_width": 9.23, "per_area_of_the_cross_section_per_fOhm_m2": 0.666, "the_bulk's_per_fOhm_m2": 1.05, "over_the_bulk's": 0.636, "over_the_bare_film's": 0.931, "quanta_with_the_chemical_potential_shifted_by_eV": {"-0.2": 10.8, "-0.1": 8.63, "+0.1": 10.3, "+0.2": 9.57}, "conductivity_over_the_bulk's_if_all_states_had_one_lifetime": 0.511}}, "density_of_states_at_the_chemical_potential_per_eV_and_atom_of_the_conductor": 0.414, "the_bulk's_density_of_states": 0.391, "mean_of_the_two_faces'_work_functions_eV": 5.45, "adsorption_energy_eV_per_atom": -2.47}, "PBEsol": {"lengths_scaled_by": 1.0003, "ballistic_conductance_along": {"[10-1]": {"in_quanta_of_2e2_over_h_per_nm_of_width": 9.55, "per_area_of_the_cross_section_per_fOhm_m2": 0.689, "the_bulk's_per_fOhm_m2": 1.03, "over_the_bulk's": 0.668, "over_the_bare_film's": 0.968, "quanta_with_the_chemical_potential_shifted_by_eV": {"-0.2": 10.8, "-0.1": 8.71, "+0.1": 10.5, "+0.2": 9.85}, "conductivity_over_the_bulk's_if_all_states_had_one_lifetime": 0.532}, "[1-21]": {"in_quanta_of_2e2_over_h_per_nm_of_width": 9.66, "per_area_of_the_cross_section_per_fOhm_m2": 0.696, "the_bulk's_per_fOhm_m2": 1.05, "over_the_bulk's": 0.664, "over_the_bare_film's": 0.974, "quanta_with_the_chemical_potential_shifted_by_eV": {"-0.2": 11.1, "-0.1": 8.96, "+0.1": 10.4, "+0.2": 9.85}, "conductivity_over_the_bulk's_if_all_states_had_one_lifetime": 0.532}}, "density_of_states_at_the_chemical_potential_per_eV_and_atom_of_the_conductor": 0.437, "the_bulk's_density_of_states": 0.401, "mean_of_the_two_faces'_work_functions_eV": 5.35, "adsorption_energy_eV_per_atom": -2.24}, "RPBE": {"lengths_scaled_by": 1.0186, "ballistic_conductance_along": {"[10-1]": {"in_quanta_of_2e2_over_h_per_nm_of_width": 9.58, "per_area_of_the_cross_section_per_fOhm_m2": 0.679, "the_bulk's_per_fOhm_m2": 0.997, "over_the_bulk's": 0.681, "over_the_bare_film's": 0.986, "quanta_with_the_chemical_potential_shifted_by_eV": {"-0.2": 10.6, "-0.1": 8.93, "+0.1": 10.4, "+0.2": 9.94}, "conductivity_over_the_bulk's_if_all_states_had_one_lifetime": 0.542}, "[1-21]": {"in_quanta_of_2e2_over_h_per_nm_of_width": 9.68, "per_area_of_the_cross_section_per_fOhm_m2": 0.685, "the_bulk's_per_fOhm_m2": 1.01, "over_the_bulk's": 0.676, "over_the_bare_film's": 0.984, "quanta_with_the_chemical_potential_shifted_by_eV": {"-0.2": 10.9, "-0.1": 9.16, "+0.1": 10.4, "+0.2": 9.93}, "conductivity_over_the_bulk's_if_all_states_had_one_lifetime": 0.542}}, "density_of_states_at_the_chemical_potential_per_eV_and_atom_of_the_conductor": 0.469, "the_bulk's_density_of_states": 0.425, "mean_of_the_two_faces'_work_functions_eV": 5.29, "adsorption_energy_eV_per_atom": -2.14}}, "agreement_on_the_conductance_per_area": {"[10-1]": {"range_across_methods_as_percent_of_their_mean": 4, "it_is": "below the bulk's in every method"}, "[1-21]": {"range_across_methods_as_percent_of_their_mean": 4, "it_is": "below the bulk's in every method"}}, "inside_the_film": {"about": "In r²SCAN. The shares of the conductance along [10-1] weigh each state by its projections on the atoms' spheres, which favour d orbitals.", "layers": 13, "spacings_of_the_top_layers_in_the_bulk_and_here_A": [[0.826, 1.075], [0.826, 0.489], [0.826, 0.945]], "the_cover": {"atoms_per_nm2": 7.1, "height_over_the_conductor's_highest_atom_A": 2.08, "bonds_within_1.25_times_its_shortest_A": {"Al": [2.08]}, "percent_of_the_conductance": 1.8}, "percent_of_the_conductance_by_layer_from_the_top": [["Al", 1.5], ["Ni", 14.3], ["Al", 1.7], ["Ni", 15.8], ["Al", 1.4], ["Ni", 15.7], ["Al", 1.5], ["Ni", 17.2], ["Al", 1.2], ["Ni", 14.6], ["Al", 1.5], ["Ni", 10.1], ["Al", 1.7]]}, "structure_in_r²SCAN": {"repeat_A": [[4.0469, 0.0, 0.0], [2.0234, 3.5047, 0.0]], "currents'_directions": {"[10-1]": [1.0, 0.0, 0.0], "[1-21]": [0.0, -1.0, 0.0]}, "atoms_A": [["Al", 0.059, -0.063, 7.502], ["Ni", 2.082, 1.105, 8.347], ["Al", 4.106, 2.273, 9.023], ["Ni", 0.059, -0.063, 9.94], ["Al", 2.082, 1.105, 10.778], ["Ni", 4.106, 2.273, 11.552], ["Al", 0.059, -0.063, 12.403], ["Ni", 2.082, 1.105, 13.321], ["Al", 4.106, 2.273, 14.002], ["Ni", 0.059, -0.063, 14.895], ["Al", 2.082, 1.105, 15.84], ["Ni", 4.106, 2.273, 16.33], ["Al", 0.059, -0.063, 17.405], ["Cl", 2.082, 3.441, 19.488]]}, "run_times": ["r²SCAN relaxation of a bulk crystal, in VASP, 4 runs (1 to 2 atoms): 11 to 28 s each on 16 vCPUs (AMD EPYC).", "r²SCAN bands of a bulk crystal, in VASP (2 atoms): 209 s on 16 vCPUs (AMD EPYC).", "PBEsol relaxation of a bulk crystal, in VASP, 4 runs (1 to 2 atoms): 6 to 8 s each on 16 vCPUs (AMD EPYC).", "PBEsol bands of a bulk crystal, in VASP (2 atoms): 84 s on 16 vCPUs (AMD EPYC).", "RPBE relaxation of a bulk crystal, in VASP, 4 runs (1 to 2 atoms): 6 to 10 s each on 16 vCPUs (AMD EPYC).", "RPBE bands of a bulk crystal, in VASP (2 atoms): 85 s on 16 vCPUs (AMD EPYC).", "PBEsol relaxation of a film, in VASP, 9 runs (13 to 14 atoms): 46 to 1,498 s each on 16 vCPUs (AMD EPYC, Intel Xeon).", "r²SCAN relaxation of a film, in VASP, 2 runs (13 to 14 atoms): 159 to 243 s each on 16 vCPUs (AMD EPYC, Intel Xeon).", "r²SCAN single point of a film, in VASP, 5 runs (13 to 14 atoms): 225 to 521 s each on 16 vCPUs (AMD EPYC, Intel Xeon).", "r²SCAN bands of a film, in VASP, 2 runs (13 to 14 atoms): 4,500 to 4,679 s each on 16 vCPUs (AMD EPYC).", "r²SCAN single point of a bulk crystal, in VASP, 2 runs (1 to 2 atoms): 20 to 50 s each on 16 vCPUs (AMD EPYC, Intel Xeon).", "PBEsol bands of a film, in VASP, 2 runs (13 to 14 atoms): 803 to 1,307 s each on 16 vCPUs (AMD EPYC).", "PBEsol single point of a bulk crystal, in VASP, 2 runs (1 to 2 atoms): 5 to 26 s each on 16 vCPUs (AMD EPYC, Intel Xeon).", "RPBE bands of a film, in VASP, 2 runs (13 to 14 atoms): 1,400 to 2,058 s each on 16 vCPUs (AMD EPYC).", "RPBE single point of a bulk crystal, in VASP, 2 runs (1 to 2 atoms): 25 to 37 s each on 16 vCPUs (AMD EPYC, Intel Xeon).", "PBEsol relaxation of a film, in VASP, which ended unfinished, 5 runs (14 atoms): 1,111 to 1,562 s each on 16 vCPUs (AMD EPYC, Intel Xeon).", "r²SCAN relaxation of a molecule, in VASP, 2 runs (2 atoms): 20 to 36 s each on 16 vCPUs (Intel Xeon).", "r²SCAN single point of a molecule, in VASP (2 atoms): 18 s on 16 vCPUs (AMD EPYC).", "PBEsol single point of a film, in VASP (13 atoms): 79 s on 16 vCPUs (AMD EPYC).", "PBEsol relaxation of a molecule, in VASP, 2 runs (2 atoms): 10 to 11 s each on 16 vCPUs (Intel Xeon).", "PBEsol single point of a molecule, in VASP (2 atoms): 6 s on 16 vCPUs (Intel Xeon).", "RPBE single point of a film, in VASP (13 atoms): 101 s on 16 vCPUs (AMD EPYC).", "RPBE relaxation of a molecule, in VASP, 2 runs (2 atoms): 8 to 14 s each on 16 vCPUs (AMD EPYC).", "RPBE single point of a molecule, in VASP (2 atoms): 9 s on 16 vCPUs (AMD EPYC)."]}